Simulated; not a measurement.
{"series": "The residual resistivity of Mo (bcc) with Si on sites of Mo", "what_changes": "their number", "about": "These values are gathered from the members' own records, and the series may have further members that aren't given here. A pair of members is compared in the methods that have both. The methods disagree on it if two put it in opposite orders, each by more than any stated margin, and it's otherwise too close to tell if one is within that margin. Signs are counted likewise. A percentage is null where the mean size is within the margin. Agreement between methods doesn't show that they're right.", "quantities": [{"quantity": "the residual resistivity, in µΩ·cm", "methods_and_checks": ["The Kubo–Greenwood formula on plane-wave DFT in VASP, with our own extrapolation from an added scattering rate η to none, in three random supercells of about 200 sites, with their atoms at rest after relaxations by a learned potential and then PBEsol. The cells' scatter leaves a value unsure by several per cent or more, in all the methods alike, so close members' order is unsure. We didn't calculate whether a crystal would hold so much disorder. We compared about 680 of our results with about 3 defects for each 100 sites, in PBEsol, with the dilute limit by another method and program, which they needn't match exactly. In hosts with ample carriers, about 530 defects with no spin gave a median of 0.99 times that limit, with four fifths between 0.78 and 1.22 times, and all between 0.3 and 2.5. Another 70 weak scatterers, whose limit is under 5 µΩ·cm, gave 0.8 to 2.3 times, and 34 that were run with spin 0.2 to 1.9. In semimetals and other hosts with few carriers, 46 gave 0.1 to 3.3 times. That leaves out the cases that we call unresolved and ten whose guests lay in another place, and no larger amount was compared. The functionals share these errors, so their spread is no bound on them. This method narrowly passed its lab check on crystals. r²SCAN (or PBEsol, for three with moments) was off by a factor of 1.32 on average, where our limit for passing is 1.35, against the measured residual resistivities of 21 crystals with 2 to 26% of vacancies or solutes. It gave 0.6 to 1.3 times the measured value, but 3.5 times for one nitride whose perfect crystal is unstable. It put in the right order all ten pairs that differ only in amount, and whose measured values differ by over 20%. None had interstitials or exchanged atoms, and none was of NiAl, TiN, Ru, Mo, Rh or Ir."], "members": [{"member": "3.0 for each 100 of all its sites", "r²SCAN": 20.2, "PBEsol": 19.5, "LDA": 19.2}, {"member": "6.0 for each 100 of all its sites", "r²SCAN": 42.7, "PBEsol": 41.3, "LDA": 41.0}, {"member": "12.0 for each 100 of all its sites", "r²SCAN": 92.4, "PBEsol": 87.6, "LDA": 86.1}], "agreement": {"margin": 2.0, "all methods": {"on_each_member's_sign": {"agree": 3, "disagree": 0}, "on_each_pair's_order": {"agree": 3, "disagree": 0}}, "PBEsol against r²SCAN": {"on_each_member's_sign": {"agree": 3, "disagree": 0}, "on_each_pair's_order": {"agree": 3, "disagree": 0}, "mean_difference": -2.3, "mean_absolute_difference_as_percent_of_the_mean_size": 4.4, "mean_absolute_difference_in_changes_between_members_as_percent_of_their_mean_size": 5.7}, "LDA against r²SCAN": {"on_each_member's_sign": {"agree": 3, "disagree": 0}, "on_each_pair's_order": {"agree": 3, "disagree": 0}, "mean_difference": -3.0, "mean_absolute_difference_as_percent_of_the_mean_size": 5.8, "mean_absolute_difference_in_changes_between_members_as_percent_of_their_mean_size": 7.3}}}]}